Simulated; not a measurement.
{"formula": "ZnMn3O(PO4)3", "space_group": "P2_1/m", "property": "relaxed structure and formation energy", "method": {"name": "r²SCAN+U (U = 1.7 eV on Mn)", "program": "dft", "known_error": "On oxides and halides with a U in our tests, it missed measured formation enthalpies by 0.03 eV per atom and volumes by 1% on average. Its competing phases and elements may have used any of our builds. Put on one zero, their energies agreed within 0.13 meV per atom in nine of ten, but about one magnetic run in fifty ended in another state."}, "notes": ["DFT took every step of the relaxation. No distortion of lower symmetry was looked for, except any that an order of spins or orbitals brings, so the crystal may be unstable against one.", "The hull is built from a list of measured and predicted phases of these elements, in the same method. Most of those were relaxed by a learned potential and then loosely by DFT, which in a few left the potential's cell as it was.", "The energies of the metals with a U, and of O₂, F₂ and Cl₂, each have a shift that is fitted to measured formation enthalpies.", "A label such as Mn1 counts that element's sites, in the structure's order.", "The formation energy is relative to hcp Zn, Mn's fitted energy, black P (measured enthalpies usually start from red P or else from white P, which lies higher) and O₂'s fitted energy.", "In our tests on oxides, the gap in r²SCAN with a U missed measured ones by 0.5 eV on average, and was about as often too wide as too narrow.", "r²SCAN+U can choose the wrong magnetic order, or give one to a crystal that really has none."], "caution": "Some of these results are doubtful; see the notes after them.", "structure": {"cell": {"a": 7.578, "b": 6.102, "c": 10.535, "beta": 99.17}, "sites": [["Zn", "2e", 0.3771, 0.25, 0.8732], ["Mn", "2a", 0, 0, 0], ["Mn", "2e", 0.3585, 0.25, 0.204], ["Mn", "2e", 0.7688, 0.25, 0.4509], ["P", "2e", 0.2068, 0.25, 0.4739], ["P", "2e", 0.6892, 0.25, 0.1324], ["P", "2e", 0.7229, 0.25, 0.7688], ["O", "2e", 0.0159, 0.25, 0.4061], ["O", "2e", 0.1166, 0.25, 0.0838], ["O", "2e", 0.337, 0.25, 0.3751], ["O", "2e", 0.4956, 0.25, 0.0527], ["O", "2e", 0.6513, 0.25, 0.269], ["O", "2e", 0.7699, 0.25, 0.6361], ["O", "2e", 0.894, 0.25, 0.8708], ["O", "4f", 0.2199, 0.5336, 0.8972], ["O", "4f", 0.2548, 0.0533, 0.5643], ["O", "4f", 0.3996, 0.5598, 0.201]], "relaxed_in": "r²SCAN+U (U = 1.7 eV on Mn)", "before_relaxation": {"source": "a calculated one from the Materials Project", "space_group": "P2_1/m", "cell": {"a": 7.763, "b": 6.167, "c": 10.329, "beta": 99.99}, "sites": [["Zn", "2e", 0.3657, 0.25, 0.8428], ["Mn", "2a", 0, 0, 0], ["Mn", "2e", 0.3488, 0.25, 0.2105], ["Mn", "2e", 0.7722, 0.25, 0.4317], ["P", "2e", 0.2096, 0.25, 0.4919], ["P", "2e", 0.6753, 0.25, 0.1172], ["P", "2e", 0.7343, 0.25, 0.7611], ["O", "2e", 0.0249, 0.25, 0.4135], ["O", "2e", 0.1168, 0.25, 0.0937], ["O", "2e", 0.3454, 0.25, 0.3988], ["O", "2e", 0.4933, 0.25, 0.0286], ["O", "2e", 0.6232, 0.25, 0.2562], ["O", "2e", 0.7802, 0.25, 0.6252], ["O", "2e", 0.9042, 0.25, 0.8682], ["O", "4f", 0.2212, 0.5358, 0.8956], ["O", "4f", 0.2497, 0.0569, 0.5911], ["O", "4f", 0.3839, 0.5585, 0.2088]]}}, "values": {"formation_energy_eV_per_atom": -2.229, "energy_above_hull_meV_per_atom": 61, "band_gap_eV": 0.88, "gap_is_direct": false, "least_direct_gap_eV": 1.13, "density_g_per_cm3": 3.67, "volume_Å3_per_atom": 12.02, "magnetic_order": "ferrimagnetic", "kind_of_order_is_decided_in_this_method": false, "net_moment_μB_per_formula_unit": 4.0, "dimensions_of_bonding": 3, "is_polar": false, "nearest_neighbours_Å": {"P–O": 1.5, "Mn–O": 1.84, "Zn–O": 1.96}, "neighbours": {"Zn": "5 O (1 at 1.96, 2 at 2.14 and 2 at 2.29 Å) [distorted ZnO₅ square pyramid]", "Mn1": "6 O (2 at 1.91, 2 at 2.12 and 2 at 2.14 Å) [MnO₆ octahedron, uneven bonds, angles 80 to 100°]", "Mn2": "6 O at 1.84 to 2.22 Å [MnO₆ octahedron, uneven bonds, angles 68 to 113°]", "Mn3": "5 O at 1.86 to 2.00 Å [MnO₅ square pyramid]", "P1, P2 and P3": "4 O at 1.50 to 1.57 Å", "O1, O3, O6 and O9": "1 P at 1.50 to 1.54 Å and 1 Mn at 1.84 to 2.00 Å (P–O–Mn 135 to 166°)", "O2": "3 Mn (2 at 1.91 and 1 at 2.06 Å)", "O4 and O8": "1 P at 1.54 to 1.57 Å, 1 Zn at 1.96 to 2.14 Å and 1 Mn at 2.04 to 2.14 Å", "O5 and O7": "1 P at 1.51 to 1.55 Å and 2 Mn at 1.98 to 2.22 Å", "O10": "1 P at 1.55 Å, 1 Mn at 1.92 Å (P–O–Mn 129°) and 1 Zn at 2.29 Å"}, "shortest_distances_of_other_pairs_Å": {"Mn–Mn": 3.05, "Zn–Mn": 3.51}, "lowest_mixture_of_other_formulas": [{"formula": "MnPO4", "space_group": "P2_1/c", "share_of_atoms": 0.675, "formation_energy_eV_per_atom": -2.34, "structure_is_by_analogy": true}, {"formula": "Zn2Mn(PO4)2", "space_group": "P2_1/c", "share_of_atoms": 0.244, "formation_energy_eV_per_atom": -2.301, "structure_is_by_analogy": true}, {"formula": "Zn2Mn3O8", "space_group": "Pmn2_1", "share_of_atoms": 0.081, "formation_energy_eV_per_atom": -1.84, "structure_is_by_analogy": true}], "energy_above_that_mixture_meV_per_atom": 61}, "notes_on_the_results": {"notes": ["Through its 5 O, Zn shares an edge with 1 P, and corners with 5 Mn and 3 P. Through its 6 O, Mn1 shares edges with 2 Mn, and corners with 2 Zn, 2 Mn (Mn–O–Mn 126°) and 4 P. Through its 6 O, Mn2 shares an edge with 1 P, and corners with 3 Zn, 3 Mn (Mn–O–Mn 125 to 126°) and 3 P. Through its 5 O, Mn3 shares corners with 1 Mn (Mn–O–Mn 125°) and 5 P. Through its 4 O, P1 shares corners with 4 Mn. Through its 4 O, P2 shares an edge with 1 Mn, and corners with 3 Zn and 3 Mn. Through its 4 O, P3 shares an edge with 1 Zn, and corners with 5 Mn.", "Started from a learned potential's guess instead, DFT ends with 24 of the 40 atoms over 0.15 Å from the places that are given, by up to 0.80 Å for Zn, in a cell that is strained by up to 3%, and with other spins. That is 50 meV lower for all 40 atoms together, though on another k-mesh.", "No other structure of this formula was found to lie lower.", "The magnetic order is undecided, since the lowest states are too close to rank with confidence.", "Occupations of the d shells' natural orbitals, out of 1 for each spin, with U = 1.7 eV on Mn: Mn1, majority 1.00, 0.99 × 3, 0.53 and minority 0.21, 0.11, 0.08, 0.06, 0.04; Mn2, majority 0.99 × 3, 0.95, 0.42 and minority 0.23, 0.16, 0.10, 0.08, 0.05; Mn3, majority 0.99 × 4, 0.40 and minority 0.23, 0.12, 0.10, 0.07, 0.06.", "The electrons with a U may settle in several states, and this is the lowest that a search found in this cell.", "The band gap is indirect, from a point near k = (0.01, 0.35, 0.49) to the zone-boundary point k = (0.5, 0, 0). Both edges of the gap belong to the majority spin. The least direct gap within one spin lies at the zone-boundary point k = (0, 0, 0.5). Here k is in the reciprocal axes of the conventional cell."]}, "run_times": {"relaxation_and_ground_state": ["The learned potential PET-OMat, first guess at the structure, which DFT may not use (40 atoms): 13 s on 4 vCPUs (AMD EPYC).", "r²SCAN+U single point, 96 runs (spin-polarised): from 9 s (40 atoms, 12 k-points, light settings) to 3.6 min (160 atoms, 24 k-points) on 16 vCPUs (AMD EPYC), summing to 62 min.", "r²SCAN+U single point, 2 runs (40 atoms, 12 k-points, spin-polarised, light settings): 27 to 33 s each on 4 vCPUs (AMD EPYC).", "r²SCAN+U search for the lowest filling of the orbitals, 4 runs (40 atoms, spin-polarised, light settings): from 41 s to 1.9 min (both of those: 9 k-points) on 4 vCPUs (AMD EPYC), summing to 4.7 min.", "r²SCAN+U relaxation, 13 runs (spin-polarised): from 49 s (40 atoms, 48 k-points, 6 steps) to 5.2 min (160 atoms, 15 k-points, 8 steps) on 16 vCPUs (AMD EPYC), summing to 22 min.", "r²SCAN+U single point with band energies, 3 runs (40 atoms, 96 k-points, spin-polarised): from 45 s (bands at 15 k-points) to 1.7 min (bands at 101 k-points) on 16 vCPUs (AMD EPYC), summing to 3.5 min.", "Together these used 24 vCPU-hours."]}}